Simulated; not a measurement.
{"formula": "BaAuSi", "space_group": "P2_13", "property": "orbital make-up of the electronic states", "method": {"name": "r²SCAN, with Löwdin's projections of the states", "program": "our DFT code", "known_error": "In our tests on 61 crystals, our DFT code and VASP agreed within 0.05 eV on a centre and 1 point on a share nine times in ten, but another choice of orbitals often changes a share by 10 to 60% of itself, and typically moves a centre by 0.1 eV, or by 0.3 for an early metal's d and 0.7 for a metal's p."}, "notes": ["Our DFT code projects the states on free atoms' orbitals, made orthogonal by Löwdin's method, and our own script averages over energy, so counts and shares are approximate.", "A shell's centre is the mean energy of the middle 80% of its filled states, over all its element's atoms, and its marks are the means around their 10% and 90% points. Its count includes its share of the bonds, so a formally empty shell has one too.", "Energies are from the Fermi level, and states are counted down to −12 eV, or −17 for Ba 5p and Si 3p. A shell may have gaps between its marks, so its centre is a mean and needn't be a level. Weight in a distant band can pull a mark far out, and the centre too.", "Densities of states are of both spins, and are converged to about 5%, except beside narrow peaks and in dips. Those at the Fermi level are averaged over about 0.1 eV, so beside a steep edge they take in its tail.", "The rest of the states lies in shells that aren't named, such as most elements' outer s, or in no orbital, as between the atoms. Most metals' empty p shells aren't projected on, so their neighbours' counts and shares take in part of that weight.", "The empty d shell of Ba is projected on for the shares, and not for the counts.", "The d shell of Ba is wide enough to take in part of the neighbours' states, so its weight at the Fermi level can be too high.", "These states are calculated without spin–orbit coupling, which would split Au 5d and Ba 5p."], "structure": {"cell": {"a": 6.824}, "sites": [["Ba", "4a", 0.1123, 0.1123, 0.1123], ["Au", "4a", 0.4005, 0.4005, 0.4005], ["Si", "4a", 0.8309, 0.8309, 0.8309]], "relaxed_in": "r²SCAN", "starting_structure": "a calculated one from the Alexandria database"}, "values": {"filled_shells": {"Ba 5p": {"electrons_per_atom": 6.0, "centre_eV": -13.83, "lower_mark_eV": -14.1, "upper_mark_eV": -13.3}, "Au 5d": {"electrons_per_atom": 9.6, "centre_eV": -5.31, "lower_mark_eV": -6.3, "upper_mark_eV": -4.2}, "Si 3p": {"electrons_per_atom": 3.6, "centre_eV": -2.58, "lower_mark_eV": -6.2, "upper_mark_eV": -0.4}}, "states_at_the_fermi_level_per_eV_per_atom": 0.34, "mean_states_per_eV_per_atom_in_ranges_from_the_fermi_level": {"−1.5 to 0 eV": 0.49, "−0.3 to 0 eV": 0.68, "0 to 0.3 eV": 0.27, "0 to 1.5 eV": 0.48}, "shares_at_the_fermi_level_percent": {"Si 3p": 43, "Ba 5d": 36, "Au 5d": 9, "the rest": 12}, "states_at_the_fermi_level_per_eV_per_atom_of_its_element": {"Ba 5d": 0.36, "Au 5d": 0.093, "Si 3p": 0.44}}, "ground_state": {"method": "r²SCAN", "program": "our DFT code", "energy_above_hull_meV_per_atom": 13, "magnetic_order": "none"}, "notes_on_the_results": {"notes": ["Within 1.5 eV of the Fermi level the density of states, per eV and atom and averaged over about 0.1 eV, is highest (0.78) at −1.15 eV. It stays above half of that from −2.12 to −0.98 eV, which reaches beyond those 1.5 eV. Within 1.5 eV of the Fermi level it is lowest (0.19) at −0.60 eV."]}, "run_times": {"this_property": ["Our DFT code, r²SCAN single point with density of states, 2 runs (12 atoms, 5×5×5 k-mesh, 10×10×10 k-mesh for the density of states): 28 to 30 s each on 16 vCPUs (AMD EPYC).", "Of these, the runs added for the analysis of the shells (methods run: r²SCAN) used 7.5 vCPU-minutes.", "Of these, the runs added for the analysis of the Fermi level (methods run: r²SCAN) used 8.0 vCPU-minutes.", "A calculation may also rest on runs that weren't added for it."]}}